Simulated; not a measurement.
{"formula": "Ba2Ca2Mg15", "space_group": "R-3m", "property": "Bader charges", "method": {"name": "r²SCAN, with Bader's analysis of the density", "program": "our DFT code", "known_error": "In our tests on over 100 crystals, our DFT code's and VASP's mean charges of an element differed by 0.01 e in the median, and by about 0.3 e at most, in perchlorates, where our DFT code's match a calculation with all the electrons."}, "notes": ["Sites are numbered by element in the order of the structure's list, and are given only where an element's atoms differ by 0.05 e or more.", "A Bader charge is not an oxidation state: in a salt it's usually smaller, and in an alloy it also counts how the atoms share the space.", "Our own script averages the atoms' charges, and gives any maximum of the density on a bond between two like atoms of a non-metal or metalloid to those atoms.", "Electrons between the atoms, as in an electride, count as an atom's unless the density has a maximum there."], "structure": {"cell": {"a": 10.94, "c": 15.622}, "sites": [["Ba", "6c", 0, 0, 0.3437], ["Ca", "6c", 0, 0, 0.1039], ["Mg", "9d", 0.5, 0, 0.5], ["Mg", "18f", 0.2979, 0, 0], ["Mg", "18h", 0.1637, 0.8363, 0.4866]], "relaxed_in": "r²SCAN", "starting_structure": "a calculated one from the Alexandria database"}, "values": {"mean_charges_e": {"Ba": 1.06, "Ca": 1.16, "Mg": -0.3}, "charges_of_unlike_sites_e": {"Mg1": -0.84, "Mg2": -0.07, "Mg3": -0.25}, "mean_basin_volumes_Å3": {"Ba": 33.2, "Ca": 17.8, "Mg": 29.2}}, "ground_state": {"method": "r²SCAN", "program": "our DFT code", "energy_above_hull_meV_per_atom": 35, "magnetic_order": "none"}, "run_times": {"this_property": ["Our DFT code, r²SCAN single point with Bader charges (19 atoms, 175 k-points): 33 s on 16 vCPUs (Intel Xeon)."]}}